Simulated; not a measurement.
{"material": "YIn on BAs(001)", "family": "metallic compounds on III–V and II–VI semiconductors", "design": {"semiconductor": "BAs", "face": "(001)", "contact": "YIn"}, "name": "YIn on BAs(001)", "semiconductor": "BAs", "semiconductor_face": "(001)", "contact": "YIn", "contact_structure": "relaxed from COD 1539397", "contact_space_group": "Pm-3m", "spin": "none, so any magnetic order is left out", "terminating_element": null, "segregated_element": null, "method": "Periodic cells of alternating semiconductor and contact, each with two interfaces and its own orientation of the contact, which takes the strain. The learned potential PET-MAD chose each cell's endings and arrangement. Our DFT code then relaxed all but the semiconductor's middle in r²SCAN (PAW, 480 eV). A barrier joins r²SCAN's Fermi level to the bulk's HSE06 band edges through the electrostatic potential in that middle, with spin–orbit coupling in the valence edge. It and the interface energy are means of the cell's two interfaces. The interface energy is against the bulk semiconductor and the strained contact, whose strain energy is the learned potential's, at the chemical potentials given, which are in the middle of any range that is left free, and against the pure element for any added atoms. That with no reservoir has each cell at the potentials that favour it least, of those that the two crystals allow. A relaxation has settled once its forces are under 0.12 eV/Å and the next step promises under 0.03 eV, or once they are under 0.35 eV/Å and two steps have gained under 0.03 eV.", "check_against_measurements": {"summary": "This method failed its comparison with measurements on such contacts. Against 47 published barriers of cleanly laid contacts on III–V crystals, nearly all pure metals and two on an antimony-covered face, it was 0.30 eV off (root mean square), and 0.19 eV too low on average. The difference between two contacts on one crystal was 0.22 eV off, which is worse than the 0.17 eV of predicting none, though the difference between two semiconductors under one metal did beat that. These compounds, the ordered alloys and interface energies are unchecked. So these values are this method's, and aren't known to be a real contact's.", "properties": {}}, "notes": ["arsenic's chemical potential is against its layers as r²SCAN relaxed them, which lie much further apart than in grey arsenic", "every interface is clean and at 0 K; the search lets the outer 3 to 4 Å of each crystal mix, which for a reactive metal can take up most or all of the contact, as that may be only 11 Å thick", "the search is short and can miss the lowest arrangement, and the barriers have no image lowering or band bending", "the k-mesh is shifted to leave out the zone's centre, so states at a band's very edge aren't sampled; a negative barrier means that the Fermi level lies in the band, and its size is rough", "VASP supplied the band edges' small steps from the k-mesh to the true extrema, and the spin–orbit shift"], "caution": "Some of these results are doubtful; see the notes after them.", "electron_barrier_eV": 1.3, "hole_barrier_eV": 0.46, "hse06_band_gap_eV": 1.76, "interface_energy_J_per_m2": -0.76, "interface_energy_with_no_reservoir_J_per_m2": -0.29, "values_are": "means over the cells", "cells_without_a_result": 0, "barrier_standard_error_eV": 0.14, "barrier_standard_error_is": "from the 0.14 eV by which such a contact's cells usually scatter", "chemical_potentials_against_the_elements_eV": {"B": -0.1, "As": -0.1, "Y": -0.62, "In": -0.62}, "cells": [{"contact_face": "(100)", "contact_strains_percent": [0.8, 0.8], "area_angstrom2": 57.3, "formula": "As54B45In12Y16", "electron_barrier_eV": 1.3, "hole_barrier_eV": 0.46, "interface_energy_J_per_m2": -0.76, "rough_electron_barriers_at_the_semiconductors_upper_and_lower_faces_from_the_field_in_its_middle_eV": [1.21, 1.39], "k_mesh": [4, 4, 1], "largest_force_eV_per_angstrom": 0.056, "relaxation_settled": true, "thickest_mixed_layer_angstrom": 2.3, "contact_atoms": 28, "contact_atoms_over_3.6_angstrom_from_the_semiconductors": 13, "structure_from_the_learned_potential": {"lattice_angstrom": [[3.384, 6.769, 0.0], [-6.769, 3.384, 0.0], [-5.703, -2.255, 38.764]], "species": ["In", "In", "In", "In", "Y", "Y", "Y", "As", "As", "Y", "As", "As", "As", "As", "As", "B", "B", "B", "B", "B", "As", "As", "As", "As", "As", "B", "B", "B", "B", "B", "As", "As", "As", "As", "As", "B", "B", "B", "B", "B", "As", "As", "As", "As", "As", "B", "B", "B", "B", "B", "As", "As", "As", "As", "As", "B", "B", "B", "B", "B", "As", "As", "As", "As", "As", "B", "B", "B", "B", "B", "As", "As", "As", "As", "As", "B", "B", "B", "B", "B", "As", "As", "As", "As", "As", "B", "B", "B", "B", "B", "As", "As", "As", "As", "As", "B", "B", "B", "B", "B", "As", "As", "As", "As", "As", "Y", "As", "Y", "As", "Y", "Y", "In", "In", "In", "In", "Y", "Y", "Y", "Y", "In", "In", "In", "In", "Y", "Y", "Y", "Y"], "cartesian_positions_angstrom": [[-0.484, 5.888, -14.255], [-2.331, 2.283, -14.076], [0.201, 0.623, -13.363], [2.313, 4.728, -13.401], [-1.924, 8.52, -11.535], [-3.489, 5.059, -12.461], [-0.073, 3.356, -11.552], [-1.04, 5.975, -11.668], [-2.734, 2.672, -11.203], [1.521, 6.71, -10.711], [-3.394, 8.125, -8.962], [0.009, 1.955, -8.987], [-3.429, 5.517, -9.126], [0.026, 4.819, -8.926], [-0.019, 8.17, -8.895], [-1.74, 5.117, -7.849], [-1.713, 8.422, -7.756], [-5.06, 5.157, -7.82], [-1.686, 1.713, -7.78], [1.701, 5.018, -7.729], [-5.076, 3.412, -6.652], [1.714, 6.764, -6.597], [-1.749, 3.422, -6.604], [-1.668, 6.745, -6.552], [-5.078, 6.75, -6.502], [0.022, 6.76, -5.379], [-3.41, 3.383, -5.396], [-3.371, 6.759, -5.352], [-6.753, 3.396, -5.41], [-0.037, 3.4, -5.38], [-3.383, 1.692, -4.195], [-3.386, 5.07, -4.183], [-3.373, 8.469, -4.195], [-0.012, 1.696, -4.194], [-0.0, 5.079, -4.181], [1.692, 5.077, -2.992], [-1.692, 1.692, -2.992], [-1.692, 5.077, -2.992], [-1.692, 8.461, -2.992], [-5.077, 5.077, -2.992], [1.692, 6.769, -1.795], [-1.692, 3.384, -1.795], [-1.692, 6.769, -1.795], [-5.077, 3.384, -1.795], [1.692, 3.384, -1.795], [-3.384, 6.769, -0.598], [-6.769, 3.384, -0.598], [0.0, 3.384, -0.598], [0.0, 6.769, -0.598], [-3.384, 3.384, -0.598], [-3.384, 8.461, 0.598], [0.0, 1.692, 0.598], [0.0, 5.077, 0.598], [-3.384, 1.692, 0.598], [-3.384, 5.077, 0.598], [-1.692, 5.077, 1.795], [-1.692, 8.461, 1.795], [-5.077, 5.077, 1.795], [1.692, 5.077, 1.795], [-1.692, 1.692, 1.795], [-1.692, 6.769, 2.992], [-5.077, 3.384, 2.992], [-5.077, 6.769, 2.992], [1.692, 6.769, 2.992], [-1.692, 3.384, 2.992], [-0.004, 3.372, 4.184], [-0.004, 6.751, 4.19], [-3.387, 3.39, 4.196], [-3.387, 6.769, 4.186], [-3.384, 10.156, 4.179], [0.025, 5.055, 5.392], [-3.364, 1.682, 5.378], [-3.378, 5.087, 5.392], [-3.38, 8.463, 5.378], [0.014, 1.68, 5.382], [-5.072, 5.053, 6.58], [-1.675, 1.697, 6.578], [-1.676, 5.071, 6.582], [1.707, 5.065, 6.594], [-1.686, 8.454, 6.566], [-5.059, 3.366, 7.775], [1.713, 3.359, 7.775], [1.703, 6.776, 7.771], [-1.666, 3.374, 7.785], [-1.669, 6.763, 7.783], [0.013, 0.035, 8.948], [-3.368, 6.735, 8.975], [0.025, 3.4, 8.983], [-3.368, 3.35, 8.97], [0.019, 6.755, 9.006], [-3.371, 8.482, 10.072], [0.026, 1.726, 10.164], [-3.382, 4.998, 10.156], [-0.003, 8.445, 10.222], [0.004, 5.081, 10.212], [-5.058, 5.098, 11.371], [-1.763, 8.497, 11.384], [1.764, 5.065, 11.313], [-1.65, 1.704, 11.418], [-1.727, 5.027, 11.386], [-5.254, 3.41, 12.649], [-2.119, 6.746, 12.535], [1.931, 6.723, 12.526], [-4.732, 6.804, 12.556], [-1.494, 3.388, 12.676], [-0.024, 8.225, 13.89], [-4.0, 2.874, 16.26], [-2.541, 5.033, 15.004], [0.194, 5.644, 15.425], [0.392, 2.754, 14.749], [2.973, 5.677, 15.044], [-1.696, 1.581, 16.815], [-4.324, 6.548, 17.296], [-0.45, 4.237, 17.542], [-5.998, 3.888, 17.598], [1.726, 5.948, 18.943], [-1.348, 7.422, 17.801], [0.298, 2.38, 19.957], [-3.125, 3.945, 18.942], [-2.785, 1.492, 21.012], [-5.617, 2.708, 20.584], [-0.912, 5.265, 21.016], [-3.554, 6.821, 20.498], [1.909, 5.716, 22.456], [-1.573, 7.44, 23.345], [-0.812, 2.949, 23.324], [-3.93, 4.464, 22.551]]}, "structure_relaxed_in_r2scan": {"lattice_angstrom": [[3.384, 6.769, 0.0], [-6.769, 3.384, 0.0], [-6.148, -2.198, 39.002]], "species": ["In", "In", "In", "In", "Y", "Y", "Y", "As", "As", "Y", "As", "As", "As", "As", "As", "B", "B", "B", "B", "B", "As", "As", "As", "As", "As", "B", "B", "B", "B", "B", "As", "As", "As", "As", "As", "B", "B", "B", "B", "B", "As", "As", "As", "As", "As", "B", "B", "B", "B", "B", "As", "As", "As", "As", "As", "B", "B", "B", "B", "B", "As", "As", "As", "As", "As", "B", "B", "B", "B", "B", "As", "As", "As", "As", "As", "B", "B", "B", "B", "B", "As", "As", "As", "As", "As", "B", "B", "B", "B", "B", "As", "As", "As", "As", "As", "B", "B", "B", "B", "B", "As", "As", "As", "As", "As", "Y", "As", "Y", "As", "Y", "Y", "In", "In", "In", "In", "Y", "Y", "Y", "Y", "In", "In", "In", "In", "Y", "Y", "Y", "Y"], "cartesian_positions_angstrom": [[-0.365, 5.613, -14.511], [-1.889, 2.516, -14.35], [0.527, 0.701, -13.483], [2.483, 4.867, -13.406], [-1.762, 8.798, -11.222], [-3.34, 5.239, -12.566], [0.059, 3.643, -11.396], [-0.894, 6.291, -11.987], [-2.5, 2.757, -11.761], [1.647, 6.969, -10.844], [-3.448, 8.118, -8.928], [0.004, 1.78, -9.072], [-3.438, 5.492, -9.103], [0.027, 5.267, -8.891], [-0.071, 8.064, -8.873], [-1.761, 5.152, -7.829], [-1.749, 8.366, -7.72], [-5.095, 5.12, -7.846], [-1.69, 1.649, -7.82], [1.678, 5.053, -7.692], [-5.074, 3.388, -6.64], [1.735, 6.764, -6.544], [-1.743, 3.394, -6.656], [-1.727, 6.733, -6.491], [-5.124, 6.742, -6.535], [0.009, 6.756, -5.366], [-3.4, 3.378, -5.415], [-3.422, 6.747, -5.338], [-6.741, 3.385, -5.38], [-0.053, 3.381, -5.395], [-3.384, 1.693, -4.194], [-3.396, 5.055, -4.179], [-3.382, 8.46, -4.179], [-0.006, 1.692, -4.189], [-0.007, 5.066, -4.182], [1.692, 5.077, -2.992], [-1.692, 1.692, -2.992], [-1.692, 5.077, -2.992], [-1.692, 8.461, -2.992], [-5.077, 5.077, -2.992], [1.692, 6.769, -1.795], [-1.692, 3.384, -1.795], [-1.692, 6.769, -1.795], [-5.077, 3.384, -1.795], [1.692, 3.384, -1.795], [-3.384, 6.769, -0.598], [-6.769, 3.384, -0.598], [0.0, 3.384, -0.598], [0.0, 6.769, -0.598], [-3.384, 3.384, -0.598], [-3.384, 8.461, 0.598], [0.0, 1.692, 0.598], [0.0, 5.077, 0.598], [-3.384, 1.692, 0.598], [-3.384, 5.077, 0.598], [-1.692, 5.077, 1.795], [-1.692, 8.461, 1.795], [-5.077, 5.077, 1.795], [1.692, 5.077, 1.795], [-1.692, 1.692, 1.795], [-1.692, 6.769, 2.992], [-5.077, 3.384, 2.992], [-5.077, 6.769, 2.992], [1.692, 6.769, 2.992], [-1.692, 3.384, 2.992], [0.003, 3.383, 4.187], [0.002, 6.767, 4.188], [-3.383, 3.385, 4.187], [-3.382, 6.769, 4.187], [-3.381, 10.152, 4.187], [0.01, 5.074, 5.386], [-3.378, 1.691, 5.38], [-3.373, 5.079, 5.382], [-3.379, 8.46, 5.385], [0.01, 1.691, 5.381], [-5.062, 5.08, 6.575], [-1.683, 1.69, 6.572], [-1.678, 5.07, 6.581], [1.703, 5.079, 6.588], [-1.684, 8.456, 6.576], [-5.059, 3.386, 7.758], [1.709, 3.385, 7.783], [1.704, 6.78, 7.78], [-1.679, 3.371, 7.772], [-1.671, 6.762, 7.777], [0.028, 0.027, 8.951], [-3.353, 6.752, 8.977], [0.008, 3.385, 8.976], [-3.377, 3.356, 8.956], [0.016, 6.773, 8.992], [-3.347, 8.492, 10.114], [0.039, 1.707, 10.184], [-3.361, 5.018, 10.152], [0.011, 8.466, 10.206], [0.014, 5.076, 10.177], [-5.026, 5.059, 11.386], [-1.727, 8.508, 11.414], [1.759, 5.074, 11.291], [-1.649, 1.684, 11.403], [-1.695, 5.043, 11.379], [-5.115, 3.454, 12.718], [-2.035, 6.749, 12.54], [1.728, 6.694, 12.504], [-4.767, 6.802, 12.502], [-1.44, 3.395, 12.624], [0.004, 8.275, 13.861], [-4.118, 2.84, 16.194], [-2.577, 4.962, 14.949], [0.157, 5.716, 15.52], [0.402, 2.803, 14.706], [3.015, 5.765, 14.88], [-1.749, 1.589, 16.707], [-4.319, 6.532, 17.273], [-0.499, 4.186, 17.564], [-6.004, 4.012, 17.49], [1.761, 5.909, 18.82], [-1.357, 7.397, 17.871], [0.239, 2.382, 19.961], [-3.195, 3.878, 18.902], [-2.85, 1.437, 20.979], [-5.629, 2.673, 20.585], [-1.027, 5.244, 21.068], [-3.541, 6.774, 20.455], [1.848, 5.62, 22.285], [-1.501, 7.497, 23.41], [-1.074, 2.895, 23.545], [-4.154, 4.614, 22.715]]}}], "notes_on_the_results": {"notes": ["in cell 1 the two interfaces together are rich in the semiconductor's anions, as the search could choose among a face's endings and add atoms; a real contact with fewer to draw on could have another barrier", "in its cell the two crystals have mixed, so the interface isn't abrupt: the barrier there is that of the mixed layer found, and not of the contact's own crystal and face, and the interface energy includes the heat of that reaction, as far as this thin cell and short search let it go", "the search could add or remove atoms at the chemical potentials given, as if from a reservoir, and the interface energy includes what that gained; had the two crystals been their only source, with pure elements left over, the same cells would give −0.29 J/m², or less if those elements reacted in turn", "in cell 1 the thin contact has sheared, changed its structure or lost its order, as most atoms in its middle have left its crystal's sites, and the interface energy includes what that gained"]}, "run_times": ["structure search with the learned potential PET-MAD (127 atoms): 654 s on 16 vCPUs (AMD EPYC).", "r²SCAN relaxation in our DFT code (127 atoms): 120 s on 16 vCPUs (AMD EPYC).", "r²SCAN single point in our DFT code (127 atoms): 417 s on 16 vCPUs (AMD EPYC)."]}